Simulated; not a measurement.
{"formula": "C16H16FNO3", "space_group": "P2_1", "property": "spin–orbit splittings at the band edges", "method": {"name": "r²SCAN with spin–orbit coupling", "program": "dft", "known_error": "In our tests on 11 semiconductors with no atom heavier than tellurium, r²SCAN's split-off energies were typically 5% under the measured ones (in Carrier and Wei, arXiv:cond-mat/0403409), while its gaps are usually too narrow, and its spin splittings have had only one test against measurement (Sakano et al., arXiv:1205.3005)."}, "notes": ["The bands, and so the gap, were made self-consistent with spin–orbit coupling, with no atom moved.", "Coordinates of k are in the reciprocal axes of the conventional cell.", "The remaining notes are on the crystal's structure and ground state.", "In a crystal of molecules, the gap in r²SCAN+rVV10 was typically 35 to 45% narrower than by G₀W₀ in our tests."], "values": {"r²SCAN_gap_without_the_coupling_eV": 2.71, "r²SCAN_gap_with_the_coupling_eV": 2.71, "valence_top_at": "Γ", "conduction_bottom_at": "near k = (0.08, 0, −0.42)", "valence_spin_splitting_meV": 0, "valence_spin_splitting_coefficient_α_eV_Å": "under 0.05", "conduction_spin_splitting_meV": 0, "conduction_spin_splitting_coefficient_α_eV_Å": "under 0.05"}, "structure": {"cell": {"a": 7.173, "b": 7.89, "c": 12.489, "beta": 105.22}, "sites": [["C", "2a", 0.0157, 0, 0.2161], ["C", "2a", 0.0269, 0.0417, 0.8119], ["C", "2a", 0.053, 0.2174, 0.5573], ["C", "2a", 0.0582, 0.4781, 0.0154], ["C", "2a", 0.1028, 0.462, 0.131], ["C", "2a", 0.1218, 0.1291, 0.6572], ["C", "2a", 0.1779, 0.4042, 0.9571], ["C", "2a", 0.18, 0.2936, 0.505], ["C", "2a", 0.2663, 0.372, 0.1892], ["C", "2a", 0.3218, 0.1118, 0.7013], ["C", "2a", 0.3388, 0.3098, 0.0144], ["C", "2a", 0.376, 0.2758, 0.5527], ["C", "2a", 0.3831, 0.2948, 0.1305], ["C", "2a", 0.38, 0.809, 0.0474], ["C", "2a", 0.4195, 0.6621, 0.7085], ["C", "2a", 0.4504, 0.1846, 0.6491], ["H", "2a", -0.0075, 0.6348, 0.8048], ["H", "2a", 0.0183, 0.9831, 0.303], ["H", "2a", 0.0667, 0.0522, 0.0267], ["H", "2a", 0.102, 0.7289, 0.4771], ["H", "2a", 0.1298, 0.3671, 0.4294], ["H", "2a", 0.1477, 0.946, 0.2016], ["H", "2a", 0.1629, 0.0897, 0.865], ["H", "2a", 0.2976, 0.3629, 0.2786], ["H", "2a", 0.3014, 0.5713, 0.6917], ["H", "2a", 0.2794, 0.8104, 0.9648], ["H", "2a", 0.3182, 0.7353, 0.1032], ["H", "2a", 0.377, 0.0402, 0.777], ["H", "2a", 0.3784, 0.7759, 0.6581], ["H", "2a", 0.3945, 0.669, 0.3195], ["H", "2a", 0.4116, 0.9383, 0.0783], ["H", "2a", 0.4545, 0.1042, 0.3109], ["O", "2a", 0.1508, 0.4124, 0.846], ["O", "2a", 0.4446, 0.2248, 0.956], ["O", "2a", 0.4582, 0.7006, 0.8238], ["N", "2a", 0.0149, 0.558, 0.294], ["F", "2a", 0.5012, 0.3506, 0.5028]], "relaxed_in": "r²SCAN+rVV10", "starting_structure": "a measured one from the Crystallography Open Database"}, "ground_state": {"method": "r²SCAN+rVV10", "program": "dft", "energy_above_hull_meV_per_atom": 277, "magnetic_order": "none"}, "notes_on_the_results": {"notes": ["Without the coupling, neither edge is a threefold level that lies clear of the other bands, so no split-off energy is given.", "Spins at the valence edge: the band's two branches lie within 1 meV of each other. Near Γ they have no splitting that is linear in k, or one with a coefficient under 0.05 eV Å.", "Spins at the conduction edge: the band's two branches lie within 1 meV of each other. Near the zone-boundary point k = (0, 0, 0.5) they have no splitting that is linear in k, or one with a coefficient under 0.05 eV Å.", "The remaining notes are on the crystal's structure and ground state.", "Its volume ends 8% smaller than in the measured structure from which it began. The calculation leaves out thermal and zero-point expansion."]}, "run_times": {"this_property": ["r²SCAN single point, 2 runs (74 atoms): 16 s (16 k-points) and 59 s (75 k-points) on 16 vCPUs (Intel Xeon).", "r²SCAN single point with band energies, 2 runs (74 atoms, 16 k-points): 44 s (bands at 21 k-points) and 49 s (bands at 51 k-points) on 16 vCPUs (Intel Xeon).", "r²SCAN+SOC single point with band energies (74 atoms, 16 k-points, with a search for the band edges over many further k-points): 4.8 min on 16 vCPUs (Intel Xeon).", "Together these used 2.0 vCPU-hours."]}}